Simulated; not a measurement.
{"formula": "HfP2O6F2", "space_group": "P-3m1", "property": "lattice thermal conductivity", "of": {"temperature_K": 300}, "method": {"name": "the phonons' Boltzmann equation with three-phonon, four-phonon and isotope scattering, and wave-like tunnelling between branches, on forces from r²SCAN+rVV10", "program": "The DFT code, phono3py 4.13 and FourPhonon 1.3, with our own scripts for the force constants", "known_error": "In our tests near 300 K, some in PBEsol, crystals that were too anharmonic for this method or had imaginary modes came out at 0.3 to 4 times the measured value."}, "notes": ["The crystal is taken as perfectly ordered, and any mixing of its elements on one kind of site, as in a solid solution, would usually lower the conductivity, and greatly if their masses differ widely.", "Wavevectors q are in the reciprocal axes of the conventional cell.", "The values leave out spin–orbit coupling.", "The remaining notes are on the crystal's structure and ground state.", "The gap in r²SCAN+rVV10 is typically 20 to 30% too narrow, by our tests."], "caution": "Some of these results are doubtful; see the notes after them.", "values": {"conductivity_W_per_m_K": null}, "structure": {"cell": {"a": 5.431, "c": 5.721}, "sites": [["Hf", "1a", 0, 0, 0], ["P", "2d", "1/3", "2/3", 0.275], ["O", "6i", 0.1788, 0.8212, 0.2051], ["F", "2d", "1/3", "2/3", 0.5457]], "relaxed_in": "r²SCAN+rVV10", "starting_structure": "a calculated one, made by putting other elements into a structure from the Materials Project or the Crystallography Open Database and relaxing it with the learned potential PET-OMat"}, "ground_state": {"method": "r²SCAN+rVV10", "program": "dft", "energy_above_hull_meV_per_atom": 0, "magnetic_order": "none"}, "notes_on_the_results": {"notes": ["The conductivity isn't settled, since the calculation gives its phonons a mean width of 19.9% of their frequencies, counting none as over 100%, which is too wide for the method, whose limit is 8%. That width may be the method's error, since the crystal has stiff bonds, with phonons up to 1315 cm⁻¹, and where such bonds swing, as in a molecular ion, this method can overstate four-phonon scattering. Without four-phonon scattering, whose calculated rates are unsure once they are so high, the mean width would be 4.5%. The fitted force constants give no imaginary phonon.", "Much of the heat would pass by tunnelling between modes, which this method overestimates in a crystal of weakly bound layers, chains or molecules. The solution itself came to 0.96 W/(m K), as a mean over directions. That and the figures below may be far off, and count as no values. In our tests, crystals that were too anharmonic mostly came out at 0.4 to 0.9 times their measured conductivities, but CuI at 4 times. The force constants were fitted to the forces in 92 randomly displaced supercells, with Born charges found by perturbation theory with r²SCAN.", "By direction, the solution came to 1.10 W/(m K) in the plane of a and b, and 0.69 along c. The lowest isn't settled, since much of it is tunnelling between modes, which this method overestimates across weakly bound layers or chains.", "The heat capacity is 2.07 MJ/(m³ K). In displacements as large as classical thermal motion's, the cubic forces are 14% of the harmonic ones. The strongest bonds set that figure, which says little of a loosely held atom. Over all the modes, most of which carry little heat, the phonons' widths are on average 19.9% of their frequencies, and would be 4.5% without four-phonon scattering. Four-phonon collisions make 55% of the scattering of those that carry the heat.", "Half of the heat is carried by phonons below 96 cm⁻¹, and nine tenths below 404, in a spectrum that reaches 1315 and whose widest gap runs from 600 to 892. Half is carried by free paths of over 0.75 nm, in modes that hold 6.9% of the heat capacity. Half is carried by phonons that are faster than 2.2 km/s, and half by those that live longer than 0.45 ps. These medians follow whichever modes still carry the heat, so more scattering can raise them.", "By frequency, in steps of 100 cm⁻¹ from zero, the shares of the heat are 51, 17, 16, 5, 4 and 4%, with 3% above 600. By branch, counted from the lowest at each wavevector, the first 6 carry 7, 7, 21, 9, 13 and 7%, and the other 27 together 35%.", "These are the 8 modes with the largest shares of the heat on this mesh of 729 wavevectors, each with its number of equivalent wavevectors, its frequency, speed and lifetime, and their joint share: branch 3 at q = (1/9, 1/3, 4/9), ×12, 82 cm⁻¹, 3.1 km/s, 1.2 ps, 1.6%; branch 3 at q = (1/9, 1/9, 2/9), ×12, 57 cm⁻¹, 3.3 km/s, 0.91 ps, 1.4%; branch 3 at q = (1/9, 2/9, 4/9), ×12, 77 cm⁻¹, 2.9 km/s, 1.1 ps, 1.4%; branch 5 at q = (2/9, 1/9, 1/3), ×12, 103 cm⁻¹, 2.5 km/s, 1.5 ps, 1.3%; branch 3 at q = (1/9, 2/9, 1/3), ×12, 73 cm⁻¹, 3.2 km/s, 0.81 ps, 1.2%; branch 3 at q = (1/9, 2/9, 2/9), ×12, 69 cm⁻¹, 3.1 km/s, 0.82 ps, 1.2%; branch 5 at q = (1/9, 0, 1/9), ×6, 52 cm⁻¹, 5.3 km/s, 0.40 ps, 1.1%; branch 3 at q = (1/3, 1/9, 4/9), ×12, 84 cm⁻¹, 2.8 km/s, 1.0 ps, 1.1%. The modes nearest Γ also stand for the longer waves that the mesh misses, so their shares, and those of the lowest frequencies, depend on the mesh. The four-phonon rates are sampled at random, so the lifetime and share of a mode that is scattered mostly that way can be far off.", "It would be 138% higher without four-phonon scattering, the same with one isotope of each element, and the same by relaxation times. The rise without four-phonon scattering is more than those collisions' share suggests, partly since it rests on modes with little other scattering, which are sampled coarsely. Tunnelling between modes gives 62% of it, or 0.60 W/(m K), which is left out of the shares of the heat above. In grains of 100 nm, whose walls scatter every phonon, it is 0.96 W/(m K), or 100% as much. Of the heat in those grains, tunnelling aside, half is carried below 97 cm⁻¹ and nine tenths below 405, and the lowest three branches carry 35%. Tunnelling isn't calculated again for the mean values without four-phonon scattering, with one isotope of each element and in grains, but is held at 0.60 W/(m K).", "By the fitted force constants, the lowest optical mode at Γ is 21 cm⁻¹, with 79% of its kinetic energy on O and 14% on F; and the lowest mode of the waves that double the cell, at L, is 24 cm⁻¹, with 47% of its kinetic energy on Hf, 25% on F and 22% on O. Under 40 cm⁻¹ the fit can be off by tens of cm⁻¹, and can hide a weak instability.", "At 300 K its phonons are strongly damped. Heat then also shifts their frequencies, which is left out, and can change the value by a third or more. The widths and the four-phonon share may be too high, and the conductivity too low, since the crystal has stiff bonds, with phonons up to 1315 cm⁻¹, and where such bonds swing, as in a molecular ion, this method can overstate four-phonon scattering.", "In its harmonic spectrum, by frozen waves, a mode at Γ or on the zone's boundary is too soft, beside the calculation's noise, to be sure of its frequency or that it's real."]}, "run_times": {"this_property": ["Drawing of randomly displaced supercells: 1 s on 4 vCPUs (AMD EPYC).", "r²SCAN+rVV10 single point, 76 runs: from 6 s (44 atoms, 2×2×2 k-mesh) to 16 s (55 atoms, 12 k-points) on 16 vCPUs (AMD EPYC), summing to 14 min.", "r²SCAN+rVV10 single point, 20 runs: from 14 s to 20 s (both of those: 33 atoms, 12 k-points) on 4 vCPUs (AMD EPYC), summing to 5.5 min.", "r²SCAN DFPT permittivity and Born charges with their ground state (11 atoms, 72 k-points, further k-points of its own for the field's response): 12 s on 16 vCPUs (AMD EPYC).", "phono3py and FourPhonon, phonon Boltzmann transport with three-phonon scattering and randomly sampled four-phonon processes, after a fit of force constants to given forces (11 atoms, 729 three-phonon q-points): 3.8 min on 16 vCPUs (Intel Xeon).", "Together these used 5.2 vCPU-hours."]}}